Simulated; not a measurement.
{"formula": "Zn6Al", "space_group": "P4/nbm", "property": "plasma frequency and Fermi velocity", "method": {"name": "r²SCAN", "program": "The DFT code and BoltzTraP2 26.3.1", "known_error": "In our tests on 28 metals, its plasma frequencies missed the measured ones by 13% in the median and were mostly too high, most of all in the magnets Fe and FeSn, at 1.7 and 2.6 times the measured."}, "notes": ["BoltzTraP2 interpolated the bands from 1547 irreducible k-points. The sums over the Fermi surface are at 300 K, without spin–orbit coupling. The plasma frequency is Drude's, unscreened. All electrons are taken to have one mean free path λ, which isn't calculated. Correlations that make electrons heavier are left out."], "values": {"plasma_frequency_eV": 7.96, "rms_fermi_velocity_1e5_m_per_s": 12.6, "resistivity_times_mean_free_path_1e-16_ohm_m2": 10.3, "lowest_plasma_frequency_eV": 7.73, "highest_plasma_frequency_eV": 8.07, "resistivity_times_mean_free_path_along_best_axis_1e-16_ohm_m2": 9.98, "resistivity_times_mean_free_path_along_worst_axis_1e-16_ohm_m2": 11.2}, "structure": {"origin_choice": 2, "cell": {"a": 5.152, "c": 8.201}, "sites": [["Zn", "4g", 0.25, 0.25, 0.1464], ["Zn", "8m", 0.0772, 0.9228, 0.3602], ["Al", "2c", 0.75, 0.25, 0]], "relaxed_in": "r²SCAN", "starting_structure": "a calculated one from the Alexandria database"}, "ground_state": {"method": "r²SCAN", "program": "dft", "energy_above_hull_meV_per_atom": 122, "magnetic_order": "none"}, "notes_on_the_results": {"notes": ["The plasma frequency is 8.07 eV in the ab plane and 7.73 along c, with a root mean square of 7.96. On their own k-mesh, these sums have 0.24 states per eV and atom at the Fermi level.", "The resistivity times λ is 9.98 × 10⁻¹⁶ Ω m² in the ab plane and 11.2 along c, with a harmonic mean of 10.3."]}, "run_times": {"this_property": ["r²SCAN single point with band energies (14 atoms, 192 k-points, bands at 50 k-points): 29 s on 4 vCPUs (Intel Xeon).", "r²SCAN single point with band energies, 8 runs (14 atoms, 192 k-points): from 11 s (bands at 105 k-points) to 64 s (bands at 1,547 k-points) on 16 vCPUs, summing to 4.0 min.", "BoltzTraP2, band interpolation and Boltzmann transport, 5 runs (14 atoms, 7 bands): from 13 s (250 irreducible k-points) to 25 s (1,547 irreducible k-points) on 4 vCPUs (AMD EPYC), summing to 84 s.", "Together these used 72 vCPU-minutes."]}}